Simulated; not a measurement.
{"property": "formation energy and charge levels of a defect in a 2D semiconductor or insulator", "host": "monolayer MoSe₂ (2H)", "formula": "MoSe2", "defect": "Pt on a site of Mo beside an adatom of H", "symbol": "Pt_Mo–H_ad", "series": ["Atoms on a site of Mo, beside an adatom of H, in monolayer MoSe₂, with what is put in changing", "Monolayers with Pt on the site of a cation beside H as an adatom, with the host changing"], "method": "Plane-wave PAW DFT in our DFT code, on a free-standing monolayer that repeats only in its plane, with no symmetry and no vibrations. r²SCAN+rVV10 made 111 rough relaxations in a cell of 48 sites at one k-point, from different sites, remade bonds, random moves and net spins, and from the lowest neutral shapes among 120 relaxations in a learned potential. The search had no starts from the learned potential PET-MAD. In 3,051 other cases its starts gave a neutral form over 0.1 eV (4% of a typical gap) below the other first starts' in 1.0%, and such a form of another defect in 2.4%. That test covered only neutral states. r²SCAN+rVV10 relaxed the lowest few at each charge in the main cell of 108 sites at Γ, and HSE06, which has no dispersion here, relaxed the lowest few of those, and each charge's shape at the next. r²SCAN+rVV10 also tried HSE06's lowest. rev-vdW-DF2 relaxed only r²SCAN+rVV10's lowest, or failing that HSE06's. Each of these three functionals has its own lattice, which is held. Forces were brought under 0.025 eV/Å. The charges from −2 to +2 were tried. The screened hybrid is a single point on HSE06's structure. It is r²SCAN with a share of exact exchange that follows the sheet's calculated screening, from 6% at short range to 100% at long range. Spin–orbit coupling is only in the values that name it, which are single points with any moment along the normal. Each listed charge's lowest state in the main cell was tested by our DFT code's search for lower electronic states. A charged cell is corrected to a lone defect by our own form of the dielectric-slab correction (after Komsa and others, Phys. Rev. X 4, 031044), with r²SCAN+rVV10's static polarisabilities and the far atoms' potentials.", "lab_check_and_known_error": "This kind missed its lab check for levels, sites and ionisation energies, and passed it for the type of doping. The levels were measured by tunnelling in Mo and W dichalcogenides on substrates, while these sheets are free, and are themselves uncertain by 0.1 to 0.35 eV. With spin–orbit shifts added, HSE06's one-electron levels missed 21 measured depths by 0.30 eV on average (14% of the gap, against a mark of 10%), mostly by being shallower, and ordered 87% of clearly different pairs rightly. Its charge transition levels missed 12 by 0.29 eV (15%), the screened hybrid's by 0.27 (14%), and both ordered only 55% rightly. HSE06 had the measured type of doping in 24 of 26 cases, and the site, shape or spin in 10 of 14, some of them measured on thicker crystals, and two hosts' ionisation energies missed by 3% on average. Before doubtful measurements were set aside those were 25 of 29, 10 of 15 and, for three hosts, 6%. No formation energy was checked against a measurement. In r²SCAN+rVV10, and mostly in Mo and W dichalcogenides, a cell about twice as large moved formation energies and levels by 0.02 eV on average (under 1% of the mean energy or gap), though a shallow carrier's can move by 0.2. In that functional VASP repeated 49 formation energies to 0.02 eV on average (0.7% of their mean size), and 99 levels to under 0.01 eV (0.3% of the gap). In 59 cases from across this kind, a search with three times the starts found an HSE06 state that was over 0.1 eV lower (4% of a typical gap) at 10 of 195 charges, by up to 0.85 eV, though at none in a Mo or W dichalcogenide.", "definitions": "A defect counts as named while its guests stay near their sites and no other atom leaves its own by most of a bond. Other defects of the same atoms, such as swaps, weren't searched in full. Charge transition levels are thermodynamic, between the lowest shapes and spins found at each charge, and include the weakly screened energy of charging a sheet in vacuum. Of the band gaps, only the screened hybrid's and G₀W₀'s have that energy too, so a level just beyond another method's edge (a negative depth) can be inside a free sheet's gap. The screened hybrid's depths can be a few tenths of an eV too large, as its gap is mostly wider than G₀W₀'s and lacks spin–orbit coupling. A substrate or a dielectric would narrow the gap, and make donors and acceptors shallower. A carrier spreads over the cell if its mean weight on the outer half of the atoms is over 60% of that on all. A charge that is only such a carrier isn't counted, and a method that doesn't hold a charge has no value for its levels. A defect that is positive at mid-gap acts as a donor, and one that is negative as an acceptor, while a neutral one may still be a deep trap. There two charges are given where a level lies within 0.1 eV, and a neutral defect's spread carrier counts as given up. The screening length is 2π times the in-plane polarisability. One-electron levels are Kohn–Sham eigenvalues above that method's valence band, aligned by the far atoms with no charge correction. They're among the ten bands on either side of the last filled one, less those that spread over the cell. Without spin or spin–orbit coupling each holds two electrons. HSE06's solid reservoirs have r²SCAN+rVV10's cells, which are scaled to its own minimum unless they hold layers, chains or molecules. In a limit that is rich in one of the host's elements, the monolayer sets the other's, and no further compound is considered. A method in which the monolayer is unstable against its elements has no such limits. Heights count from the bent sheet, and nearest atoms are in Å from the defect's middle, with z along the normal. Moments are Hirshfeld's. A small v is a vacancy.", "notes": ["HSE06 suits metals poorly, so its formation energies that rest on metallic Pt are less sure, though the levels don't rest on that. In HSE06, r²SCAN+rVV10 and rev-vdW-DF2 that metal has a cohesion of about 4.9, 6.1 and 5.9 eV an atom.", "Pt_Mo–H_ad(+1) has another spin within 0.05 eV in HSE06, so its spin is undecided.", "Pt_Mo–H_ad(+1) has opposed moments in HSE06, which favours them, so it may be a broken-symmetry stand-in for the true spin state. Its largest moment is 0.6 μB there, and 0.5 in r²SCAN+rVV10.", "Pt_Mo–H_ad(0) has opposed moments in HSE06, which favours them, so it may be a broken-symmetry stand-in for the true spin state. Its largest moment is 0.6 μB there, and 0.4 in r²SCAN+rVV10.", "Pt_Mo–H_ad(-1) has opposed moments in HSE06, which favours them, so it may be a broken-symmetry stand-in for the true spin state. Its largest moment is 0.6 μB there, and 0.0 in r²SCAN+rVV10.", "In HSE06 the level to the charge -2 lies well inside the conduction band, and isn't listed."], "host_values": {"lattice_constants_Å": {"HSE06": [3.281], "r²SCAN+rVV10": [3.304], "rev-vdW-DF2": [3.304]}, "bonds_in_HSE06_Å": {"Mo–Se": [2.51]}, "band_gap_eV": {"HSE06": 1.98, "screened hybrid": 2.44, "r²SCAN+rVV10": 1.57, "rev-vdW-DF2": 1.49, "r²SCAN+rVV10 with spin–orbit coupling": 1.46, "G₀W₀ from r²SCAN, on HSE06's structure": 2.18}, "valence_band_from_the_vacuum_eV": {"HSE06": -5.72, "screened hybrid": -5.99, "r²SCAN+rVV10": -5.58, "rev-vdW-DF2": -5.53, "r²SCAN+rVV10 with spin–orbit coupling": -5.48}, "static_screening_length_in_r²SCAN+rVV10_Å": 49.5, "carriers_trapped_by_the_perfect_sheet": {"about": "In the same cells and methods, the sheet with no defect was searched for a pair of holes or of electrons that traps itself, from joined atoms and broken bonds, and in HSE06 for a single carrier, from a few distortions. A positive depth means that they are lower trapped than in the band, and a negative one that the state is metastable. No barrier to trapping was calculated, and none of this was checked against a measurement.", "states": [{"carriers": "an electron", "structure_in_HSE06": "No bond is made or broken. The largest moment is 0.53 μB, on Mo.", "transition": "(0/-1)", "below_the_conduction_band_eV": {"HSE06": -0.29, "screened hybrid": -0.07}}]}, "formation_energy_eV_per_formula_unit": {"HSE06": -2.31, "r²SCAN+rVV10": -2.05, "rev-vdW-DF2": -1.85}}, "formation_energy_when_neutral_eV": {"from fcc Pt, H₂ gas and bcc Mo": {"HSE06": 3.52, "r²SCAN+rVV10": 3.59, "rev-vdW-DF2": 3.56}, "on the two limits": "They are lower bounds, since a guest's own compounds with the host's elements may form first, which can raise them by several eV.", "Mo-rich, with Pt from fcc Pt and H from H₂ gas": {"HSE06": 3.52, "r²SCAN+rVV10": 3.59, "rev-vdW-DF2": 3.56}, "Se-rich, with Pt from fcc Pt and H from H₂ gas": {"HSE06": 1.21, "r²SCAN+rVV10": 1.54, "rev-vdW-DF2": 1.71}}, "energy_to_part_it_into_its_two_neutral_defects_eV": {"HSE06": 2.1, "r²SCAN+rVV10": 2.0, "rev-vdW-DF2": 2.0}, "charge_with_the_Fermi_level_at_mid_gap": {"HSE06": "0", "screened hybrid": "0", "r²SCAN+rVV10": "0", "rev-vdW-DF2": "0"}, "charges_stable_within_the_gap": {"HSE06": [1, 0, -1], "screened hybrid": [1, 0, -1]}, "charge_transition_levels": [{"transition": "(+2/+1)", "from_the_vacuum_eV": {"HSE06": -6.18, "screened hybrid": -6.17, "r²SCAN+rVV10": -6.19, "rev-vdW-DF2": -6.14, "r²SCAN+rVV10 with spin–orbit coupling": -6.19}, "above_the_valence_band_eV": {"HSE06": -0.46, "screened hybrid": -0.18, "r²SCAN+rVV10": -0.61, "rev-vdW-DF2": -0.6, "r²SCAN+rVV10 with spin–orbit coupling": -0.71}, "below_the_conduction_band_eV": {"HSE06": 2.43, "screened hybrid": 2.62, "r²SCAN+rVV10": 2.18, "rev-vdW-DF2": 2.1, "r²SCAN+rVV10 with spin–orbit coupling": 2.17}}, {"transition": "(+1/0)", "from_the_vacuum_eV": {"HSE06": -5.18, "screened hybrid": -5.16, "r²SCAN+rVV10": -5.21, "rev-vdW-DF2": -5.29, "r²SCAN+rVV10 with spin–orbit coupling": -5.21}, "above_the_valence_band_eV": {"HSE06": 0.54, "screened hybrid": 0.82, "r²SCAN+rVV10": 0.37, "rev-vdW-DF2": 0.24, "r²SCAN+rVV10 with spin–orbit coupling": 0.28}, "below_the_conduction_band_eV": {"HSE06": 1.43, "screened hybrid": 1.61, "r²SCAN+rVV10": 1.2, "rev-vdW-DF2": 1.25, "r²SCAN+rVV10 with spin–orbit coupling": 1.19}}, {"transition": "(0/-1)", "from_the_vacuum_eV": {"HSE06": -4.45, "screened hybrid": -4.41, "r²SCAN+rVV10": -4.44, "rev-vdW-DF2": -4.48, "r²SCAN+rVV10 with spin–orbit coupling": -4.44}, "above_the_valence_band_eV": {"HSE06": 1.28, "screened hybrid": 1.58, "r²SCAN+rVV10": 1.14, "rev-vdW-DF2": 1.05, "r²SCAN+rVV10 with spin–orbit coupling": 1.04}, "below_the_conduction_band_eV": {"HSE06": 0.7, "screened hybrid": 0.86, "r²SCAN+rVV10": 0.43, "rev-vdW-DF2": 0.44, "r²SCAN+rVV10 with spin–orbit coupling": 0.42}}], "agreement_of_the_methods": "HSE06, r²SCAN+rVV10 and rev-vdW-DF2 agree on the sign of the formation energy from the elements, and span 0.07 eV, or 2% of the largest. HSE06, screened hybrid, r²SCAN+rVV10 and rev-vdW-DF2 agree on its charge at mid-gap. From the vacuum, the 4 functionals' (+2/+1) levels span 0.05 eV, or 3% of HSE06's gap. From the vacuum, the 4 functionals' (+1/0) levels span 0.13 eV, or 7% of HSE06's gap. From the vacuum, the 4 functionals' (0/-1) levels span 0.07 eV, or 4% of HSE06's gap.", "states": [{"charge": 2, "method": "HSE06", "net_spin_μB": 1, "structure": "One Pt lies 0.21 Å along the normal and 0.49 Å sideways from a site of Mo, with 5 Se at 2.43, 2.46 (×2), 2.50 and 2.56 Å and 3 Mo at 2.91, 3.00 and 3.20 Å. From it, that site's other neighbours are 1 Se at 3.29 Å. One H lies 1.24 Å beyond the sheet's outer plane of atoms, leaning from its nearest atom, with 1 Se at 1.48 Å. The Pt and the H are 4.76 Å apart.", "largest_moments_μB": ["Mo 0.51", "Mo 0.39", "Mo 0.06"], "Bader_charges_e": ["Pt -0.16", "H -0.06"], "one_electron_levels_in_the_gap_eV": {"HSE06": ["0.93: up, empty, 59% on Mo, 32% on Se, 9% on Pt", "1.33: up, empty, 53% on Mo, 36% on Se, 10% on Pt", "1.79: up, empty, 72% on Mo, 25% on Se", "1.95: up, empty, 56% on Se, 24% on Mo, 20% on Pt", "0.91: down, empty, 60% on Mo, 33% on Se, 7% on Pt", "1.11: down, empty, 66% on Mo, 28% on Se, 6% on Pt", "1.44: down, empty, 48% on Mo, 39% on Se, 13% on Pt"], "r²SCAN+rVV10 with spin–orbit coupling": ["0.40 (×2): empty", "0.57: empty", "0.85: empty", "0.93: empty", "1.27: empty", "1.36: empty", "1.41 (×2): empty"]}, "charge_correction_eV": 2.9, "nearest_atoms": ["Pt 1.49 0.96 -0.20", "H -1.49 -0.96 2.97", "Se -0.58 -0.46 1.92", "Se -0.39 -0.35 -1.32", "Se 2.73 -0.35 1.53", "Se 1.17 2.75 -1.81", "Se 1.19 2.61 1.59", "Se 2.85 -0.43 -1.71", "Se -2.19 -3.30 1.76", "Se -3.84 -0.36 1.74", "Mo 2.81 3.56 -0.08", "Mo 4.46 0.58 -0.06", "Mo -0.46 3.49 -0.02", "Mo -0.53 -2.37 0.16", "Mo -2.18 0.57 0.14", "Mo 2.81 -2.34 0.00", "Se 4.47 2.52 -1.71", "Se -2.09 2.52 1.69", "Se 1.20 -3.27 1.72", "Se 4.43 2.51 1.58"], "next_states_found": [{"higher_by_eV": {"HSE06": 0.24}, "net_spin_μB": 1, "structure": "One Pt lies 0.21 Å along the normal and 0.52 Å sideways from a site of Mo, with 5 Se at 2.42, 2.46 (×2), 2.51 and 2.55 Å and 3 Mo at 2.90, 2.98 and 3.21 Å. From it, that site's other neighbours are 1 Se at 3.65 Å. One H lies 1.86 Å along the normal and 0.88 Å sideways from a site of Mo, with 1 Se at 1.47 Å. The sheet bends by 0.1 Å across the cell. The Pt and the H are 2.53 Å apart."}]}, {"charge": 1, "method": "HSE06", "net_spin_μB": 0, "structure": "One Pt lies 0.21 Å along the normal and 0.59 Å sideways from a site of Mo, with 5 Se at 2.43 (×2), 2.46 (×2) and 2.57 Å and 4 Mo at 2.88 (×2) and 3.46 (×2) Å. From it, that site's other neighbours are 1 Se at 3.33 Å. One H lies 1.23 Å beyond the sheet's outer plane of atoms, leaning from its nearest atom, with 1 Se at 1.48 Å. The Pt and the H are 4.80 Å apart.", "largest_moments_μB": ["Mo 0.56", "Mo -0.56", "Mo -0.33", "Mo 0.32", "Mo -0.06", "Mo 0.06", "Mo -0.05"], "Bader_charges_e": ["Pt -0.12", "H -0.08"], "one_electron_levels_in_the_gap_eV": {"HSE06": ["0.11: up, filled, 63% on Mo, 32% on Se, 5% on Pt", "1.24: up, empty, 65% on Mo, 30% on Se, 5% on Pt", "1.49: up, empty, 55% on Mo, 35% on Se, 10% on Pt", "0.11: down, filled, 63% on Mo, 32% on Se, 5% on Pt", "1.24: down, empty, 65% on Mo, 30% on Se, 5% on Pt", "1.49: down, empty, 55% on Mo, 35% on Se, 10% on Pt"], "r²SCAN+rVV10 with spin–orbit coupling": ["0.08 (×2): filled", "0.70 (×2): empty", "1.02 (×2): empty"]}, "charge_correction_eV": 0.74, "nearest_atoms": ["Pt 1.56 0.90 -0.21", "H -1.56 -0.90 2.96", "Se -0.68 -0.39 1.89", "Se -0.47 -0.27 -1.28", "Se 2.84 -0.47 -1.76", "Se 1.01 2.69 -1.76", "Se 1.03 2.54 1.54", "Se 2.72 -0.38 1.54", "Se -2.29 -3.26 1.76", "Se -3.97 -0.35 1.76", "Mo 4.41 0.55 -0.08", "Mo 2.69 3.54 -0.08", "Mo -2.33 0.61 0.15", "Mo -0.64 -2.33 0.15", "Mo -0.66 3.54 -0.02", "Mo 2.74 -2.34 -0.02", "Se 4.35 2.51 -1.71", "Se 4.32 2.49 1.56", "Se -2.24 2.57 1.70", "Se 1.10 -3.23 1.70"], "next_states_found": [{"higher_by_eV": {"HSE06": 0.01}, "net_spin_μB": 2, "structure": "One Pt lies 0.22 Å along the normal and 0.58 Å sideways from a site of Mo, with 5 Se at 2.43 (×2), 2.46 (×2) and 2.57 Å and 4 Mo at 2.88 (×2) and 3.46 (×2) Å. From it, that site's other neighbours are 1 Se at 3.33 Å. One H lies 1.23 Å beyond the sheet's outer plane of atoms, leaning from its nearest atom, with 1 Se at 1.48 Å. The Pt and the H are 4.79 Å apart."}, {"higher_by_eV": {"HSE06": 0.18}, "net_spin_μB": 0, "structure": "One Pt lies 0.20 Å along the normal and 0.55 Å sideways from a site of Mo, with 5 Se at 2.43 (×2), 2.46, 2.48 and 2.55 Å and 3 Mo at 2.87, 2.99 and 3.15 Å. From it, that site's other neighbours are 1 Se at 3.28 Å. One H lies 1.21 Å beyond the sheet's outer plane of atoms, leaning from its nearest atom, with 1 Se at 1.48 Å. The Pt and the H are 4.76 Å apart."}]}, {"charge": 0, "method": "HSE06", "net_spin_μB": 1, "structure": "One Pt lies 0.22 Å along the normal and 0.63 Å sideways from a site of Mo, with 5 Se at 2.43 (×2), 2.45 (×2) and 2.57 Å and 3 Mo at 2.84, 2.88 and 3.40 Å. From it, that site's other neighbours are 1 Se at 3.32 Å. One H lies 1.22 Å beyond the sheet's outer plane of atoms, leaning from its nearest atom, with 1 Se at 1.48 Å. The Pt and the H are 4.80 Å apart.", "largest_moments_μB": ["Mo 0.55", "Mo -0.46", "Mo 0.45", "Mo 0.30", "Pt 0.07", "Se 0.07", "Mo 0.06"], "Bader_charges_e": ["Pt -0.11", "H -0.10"], "one_electron_levels_in_the_gap_eV": {"HSE06": ["0.22: up, filled, 61% on Mo, 33% on Se, 6% on Pt", "0.49: up, filled, 62% on Mo, 32% on Se, 5% on Pt", "1.59: up, empty, 56% on Mo, 35% on Se, 9% on Pt", "0.43: down, filled, 65% on Mo, 31% on Se", "1.36: down, empty, 64% on Mo, 29% on Se, 6% on Pt", "1.76: down, empty, 48% on Mo, 40% on Se, 12% on Pt"], "r²SCAN+rVV10 with spin–orbit coupling": ["0.20: filled", "0.47 (×2): filled", "0.82: empty", "1.12: empty", "1.25: empty"]}, "nearest_atoms": ["Pt 1.54 0.94 -0.22", "H -1.54 -0.94 2.94", "Se -0.65 -0.44 1.86", "Se -0.44 -0.31 -1.27", "Se 2.63 -0.41 1.50", "Se 1.00 2.71 -1.80", "Se 2.77 -0.51 -1.73", "Se 1.02 2.55 1.54", "Se -2.30 -3.30 1.75", "Se -3.97 -0.39 1.75", "Mo 2.67 3.53 -0.09", "Mo 4.38 0.51 -0.08", "Mo -0.63 -2.39 0.15", "Mo -2.33 0.56 0.14", "Mo -0.67 3.52 -0.03", "Mo 2.71 -2.43 -0.01", "Se 4.33 2.47 -1.71", "Se 4.29 2.46 1.55", "Se 1.08 -3.30 1.71", "Se -2.24 2.53 1.69"], "next_states_found": [{"higher_by_eV": {"HSE06": 0.21}, "net_spin_μB": 3, "structure": "One Pt lies 0.22 Å along the normal and 0.61 Å sideways from a site of Mo, with 5 Se at 2.43 (×2), 2.45 (×2) and 2.57 Å and 3 Mo at 2.85, 2.89 and 3.42 Å. From it, that site's other neighbours are 1 Se at 3.36 Å. One H lies 1.24 Å beyond the sheet's outer plane of atoms, leaning from its nearest atom, with 1 Se at 1.48 Å. The Pt and the H are 4.83 Å apart."}, {"higher_by_eV": {"HSE06": 0.21}, "net_spin_μB": 1, "structure": "One Pt lies 0.21 Å along the normal and 0.61 Å sideways from a site of Mo, with 5 Se at 2.44 (×2), 2.45 (×2) and 2.58 Å and 3 Mo at 2.85, 2.88 and 3.44 Å. From it, that site's other neighbours are 1 Se at 3.36 Å. One H lies 1.24 Å beyond the sheet's outer plane of atoms, leaning from its nearest atom, with 1 Se at 1.48 Å. The Pt and the H are 4.83 Å apart. Its moments are opposed (a broken-symmetry state), so this isn't a true gap between multiplets."}]}, {"charge": -1, "method": "HSE06", "net_spin_μB": 0, "structure": "One Pt lies 0.23 Å along the normal and 0.66 Å sideways from a site of Mo, with 5 Se at 2.44 (×4) and 2.56 Å and 2 Mo at 2.84 Å. From it, that site's other neighbours are 1 Se at 3.35 Å. One H lies 1.21 Å beyond the sheet's outer plane of atoms, leaning from its nearest atom, with 1 Se at 1.48 Å. The Pt and the H are 4.82 Å apart.", "largest_moments_μB": ["Mo -0.56", "Mo 0.56", "Mo -0.56", "Mo 0.55", "Mo -0.07", "Mo -0.07", "Mo 0.06"], "Bader_charges_e": ["Pt -0.09", "H -0.11"], "one_electron_levels_in_the_gap_eV": {"HSE06": ["0.52: up, filled, 62% on Mo, 34% on Se", "0.56: up, filled, 60% on Mo, 33% on Se, 6% on Pt", "1.82: up, empty, 55% on Mo, 34% on Se, 10% on Pt", "0.34: down, filled, 66% on Mo, 31% on Se", "0.61: down, filled, 63% on Mo, 31% on Se, 6% on Pt", "1.87: down, empty, 50% on Mo, 40% on Se, 10% on Pt"], "r²SCAN+rVV10 with spin–orbit coupling": ["0.49 (×2): filled", "0.67 (×2): filled", "1.36 (×2): empty"]}, "charge_correction_eV": 0.69, "nearest_atoms": ["Pt 1.57 0.90 -0.24", "H -1.57 -0.90 2.94", "Se -0.70 -0.41 1.84", "Se -0.47 -0.27 -1.24", "Se 0.93 2.68 -1.77", "Se 2.79 -0.53 -1.77", "Se 2.64 -0.43 1.49", "Se 0.95 2.50 1.49", "Se -4.03 -0.39 1.76", "Se -2.35 -3.29 1.76", "Mo 4.37 0.51 -0.09", "Mo 2.62 3.53 -0.09", "Mo -2.40 0.57 0.15", "Mo -0.71 -2.37 0.15", "Mo -0.75 3.57 -0.03", "Mo 2.71 -2.43 -0.03", "Se 4.29 2.47 -1.71", "Se 4.25 2.45 1.54", "Se -2.30 2.54 1.69", "Se 1.05 -3.27 1.69"], "next_states_found": [{"higher_by_eV": {"HSE06": 0.17}, "net_spin_μB": 2, "structure": "One Pt lies 0.22 Å along the normal and 0.65 Å sideways from a site of Mo, with 5 Se at 2.43 (×4) and 2.57 Å and 2 Mo at 2.84 Å. From it, that site's other neighbours are 1 Se at 3.37 Å. One H lies 1.23 Å beyond the sheet's outer plane of atoms, leaning from its nearest atom, with 1 Se at 1.48 Å. The Pt and the H are 4.84 Å apart. Its moments are opposed (a broken-symmetry state), so this isn't a true gap between multiplets."}, {"higher_by_eV": {"HSE06": 0.32}, "net_spin_μB": 0, "structure": "One Pt lies 0.23 Å along the normal and 0.69 Å sideways from a site of Mo, with 5 Se at 2.42 (×2), 2.45 (×2) and 2.54 Å and 2 Mo at 2.82 Å. From it, that site's other neighbours are 1 Se at 3.66 Å. One H lies 1.72 Å along the normal and 0.75 Å sideways from a site of Mo, with 1 Se at 1.48 Å. The sheet bends by 0.1 Å across the cell. The Pt and the H are 2.47 Å apart."}]}], "lowest_neutral_shapes_of_the_search": [{"method": "r²SCAN+rVV10, roughly, in the small cell", "above_the_lowest_eV": 0.0, "net_spin_μB": 1, "structure": "One Pt lies 0.22 Å along the normal and 0.63 Å sideways from a site of Mo, with 5 Se at 2.44 (×3), 2.46 and 2.57 Å and 3 Mo at 2.83, 2.86 and 3.44 Å. From it, that site's other neighbours are 1 Se at 3.34 Å. One H lies 1.21 Å beyond the sheet's outer plane of atoms, leaning from its nearest atom, with 1 Se at 1.48 Å. The Pt and the H are 4.82 Å apart."}, {"method": "r²SCAN+rVV10, roughly, in the small cell", "above_the_lowest_eV": 0.23, "net_spin_μB": 1, "structure": "One Pt lies 0.23 Å along the normal and 0.65 Å sideways from a site of Mo, with 5 Se at 2.44 (×2), 2.47 (×2) and 2.56 Å and 3 Mo at 2.83, 2.86 and 3.43 Å. From it, that site's other neighbours are 1 Se at 3.67 Å. One H lies 1.70 Å along the normal and 0.80 Å sideways from a site of Mo, with 1 Se at 1.48 Å. The Pt and the H are 2.45 Å apart."}, {"method": "r²SCAN+rVV10, roughly, in the small cell", "above_the_lowest_eV": 1.42, "net_spin_μB": 1, "structure": "One Pt lies 0.37 Å along the normal and 0.64 Å sideways from a site of Mo, with 5 Se at 2.43, 2.46 (×2), 2.50 and 2.57 Å and 3 Mo at 2.82, 2.91 and 3.38 Å. From it, that site's other neighbours are 1 Se at 3.58 Å. One H lies 1.35 Å beyond the sheet's outer plane of atoms, leaning from its nearest atom, with 1 Se at 1.50 Å. Of the host's atoms, these have drawn apart: Mo–Se from 2.53 to 3.10 Å. The Pt and the H are 2.98 Å apart."}], "run_times": ["r²SCAN+rVV10 single point in our DFT code (48 atoms): 16 s on 4 vCPUs (AMD EPYC).", "r²SCAN+rVV10 rough relaxations of the search, up to eight in turn, in our DFT code, 17 runs (49 atoms): 209 to 2,884 s each on 4 vCPUs (AMD EPYC 9755).", "relaxations with a learned potential, and not DFT (49 atoms): 7 s on one shared H100.", "r²SCAN+rVV10 single point in our DFT code, 7 runs (108 to 109 atoms): 47 to 396 s each on 16 vCPUs (AMD EPYC, AMD EPYC 9755, Intel Xeon 6975P-C).", "r²SCAN+rVV10 relaxation in our DFT code, 13 runs (109 atoms): 178 to 624 s each on 16 vCPUs (AMD EPYC 9755, Intel Xeon 6975P-C).", "HSE06 single point in our DFT code (108 atoms): 20 s on one H200.", "HSE06 relaxation in our DFT code, 17 runs (109 atoms): 15 to 49 s each on one H100.", "HSE06 search for a lower electronic state in our DFT code, 5 runs (109 atoms): 68 to 80 s each on one H100.", "r²SCAN+rVV10 search for a lower electronic state in our DFT code, 6 runs (109 atoms): 795 to 3,556 s each on 16 vCPUs (AMD EPYC 9755).", "screened hybrid single point in our DFT code (108 atoms): 43 s on one H200.", "screened hybrid single point with a search for a lower electronic state in our DFT code, 5 runs (109 atoms): 156 to 184 s each on one H100.", "rev-vdW-DF2 single point in our DFT code (108 atoms): 37 s on 16 vCPUs (AMD EPYC).", "rev-vdW-DF2 relaxation with a search for a lower electronic state in our DFT code, 5 runs (109 atoms): 184 to 981 s each on 16 vCPUs (AMD EPYC 9755).", "r²SCAN+rVV10 spin–orbit single point in our DFT code (108 atoms): 20 s on one H200.", "r²SCAN+rVV10 spin–orbit single point with a search for a lower electronic state in our DFT code, 5 runs (109 atoms): 26 to 79 s each on one H100."]}